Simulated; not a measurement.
{"formula": "SrIn2UBr8", "space_group": "P-1", "property": "effective masses", "method": {"name": "r²SCAN+U without spin–orbit coupling or phonons, as the bare bands' conductivity masses, averaged over each edge's carriers at 300 K", "program": "The DFT code and BoltzTraP2 26.3.1"}, "notes": ["A carrier's mass is the harmonic mean over directions.", "The distance to the next band is the least at one k-point, among the states within 0.1 eV of the edge.", "A density-of-states mass is that of one band with both spins which would hold as many carriers.", "The moments are held in their order, which a real crystal may have lost at 300 K. Another order, even of nearly the same energy, can halve or double a heavy mass.", "Values are capped at 50 mₑ. A heavier mass is only rough, and the interpolation's noise can make it far too light.", "These masses can depend strongly on the U, and with the same U two codes differed by a quarter in one of our tests. Real carriers in such a crystal may hop as small polarons, which are left out.", "In reality an actinide's 5f bands are much changed by spin–orbit coupling and by correlation, which are left out, so the figures for any edge that is made of them are only a rough guide.", "Coordinates of k are in the reciprocal axes of the conventional cell.", "The remaining notes are on the crystal's structure and ground state.", "The ground state's moments on uranium are the spins alone, without the orbital moments that spin–orbit coupling brings. The real moments on uranium, and their order, may be quite different, or they may vanish.", "An order of f orbitals can distort a crystal far more here than it really does.", "In our tests on UO₂, CeO₂ and CeF₃, the gap in r²SCAN+U was about 1 to 3 eV too narrow (against the measured gaps in Chen and Kaltsoyannis, J. Phys. Chem. C 126, 11426, 2022; Lukens et al., Chemical Science, 2023; and Itoh et al., Journal of Luminescence, 2009).", "r²SCAN+U can choose the wrong magnetic order, or give one to a crystal that really has none."], "caution": "Some of these results are doubtful; see the notes after them.", "structure": {"cell": {"a": 7.344, "b": 7.836, "c": 8.956, "alpha": 74.84, "beta": 73.82, "gamma": 75.02}, "sites": [["Sr", "1a", 0, 0, 0], ["In", "2i", 0.4478, 0.3833, 0.2673], ["U", "1b", 0, 0, 0.5], ["Br", "2i", 0.1591, 0.6408, 0.5624], ["Br", "2i", 0.2241, 0.6189, 0.0211], ["Br", "2i", 0.2514, 0.0673, 0.6577], ["Br", "2i", 0.262, 0.0526, 0.1977]], "relaxed_in": "r²SCAN+U (U = 1 eV on uranium)", "starting_structure": "a calculated one from the Alexandria database"}, "values": {"electron_mass_mₑ": 38, "electron_masses_by_direction_mₑ": {"at 8° from b": 16, "at 20° from the normal to the bc plane": "over 50", "at 22° from c": "over 50"}, "electron_mass_within_layers_mₑ": 42, "electron_density_of_states_mass_mₑ": 9.9, "effective_density_of_conduction_states_at_300_K_per_cm3": 7.9e+20, "conduction_bottom_at": "zone-boundary point k = (0.5, 0.5, 0)", "distance_to_the_next_conduction_band_of_its_spin_eV": 0.11, "distance_to_the_conduction_bottom_of_the_other_spin_eV": 0.99, "hole_mass_mₑ": 4.3, "hole_masses_by_direction_mₑ": {"at 3° from [1−11]": 2.7, "at 17° from [11−1]": 4.3, "at 15° from [1−1−1]": 10}, "hole_mass_within_layers_mₑ": 4.2, "hole_density_of_states_mass_mₑ": 4.7, "effective_density_of_valence_states_at_300_K_per_cm3": 2.6e+20, "valence_top_at": "zone-boundary point k = (0.5, 0, 0.5)", "distance_to_the_next_valence_band_of_its_spin_eV": 0.25, "distance_to_the_valence_top_of_the_other_spin_eV": 0.01}, "ground_state": {"method": "r²SCAN+U", "program": "dft", "energy_above_hull_meV_per_atom": 69, "magnetic_order": "ferromagnetic", "kind_of_order_is_decided_in_this_method": false}, "notes_on_the_results": {"notes": ["Electrons, whose edge lies at the zone-boundary point k = (0.5, 0.5, 0): 16.1 mₑ at 8° from b, 82 at 20° from the normal to the bc plane and 210 at 22° from c, with a harmonic mean of 38.1. Within the layers the mass runs from 23.3 mₑ at 19° from [1−10] to 210 at 19° from c, with a harmonic mean of 42.0, or 31.8 with the heavier counted as 50. Their density-of-states mass, that of one band with both spins which would hold as many carriers as all their valleys do, is 9.95 mₑ. At the edge's own wavevector, the next band of its spin lies 0.16 eV higher. Among the states within 0.1 eV of the edge, that vertical distance falls to about 0.11 eV. The other spin's edge lies about 0.99 eV higher.", "The gap of these bands, 1.25 eV, is well under HSE06's, 2.16, so their edges may be other states than the real ones, or have other shapes.", "The remaining notes are on the crystal's structure and ground state.", "The crystal's relaxation moved far from the starting structure.", "The crystal's relaxation began in space group P2/m with 12 atoms in the primitive cell, and didn't keep that symmetry.", "The magnetic order is undecided, since the lowest states are too close to rank with confidence."], "on_the_method": {"known_error": "We have no test on magnets or on bands as narrow as its electrons' and holes', whose masses depend strongly on the functional and the U, and whose real carriers often hop as small polarons."}}, "run_times": {"this_property": ["r²SCAN+U single point with band energies, 5 runs (12 atoms, 96 k-points, spin-polarised): from 89 s (bands at 75 k-points) to 3.0 min (bands at 320 k-points) on 16 vCPUs, summing to 9.9 min.", "BoltzTraP2, band interpolation and Boltzmann transport (12 atoms, 7 bands, 392 irreducible k-points): 5 s on 4 vCPUs (AMD EPYC).", "Together these used 2.7 vCPU-hours."]}}